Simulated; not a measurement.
{"formula": "GaP", "crystal": "GaP", "space_group": "F-43m", "property": "how much a point defect lowers the lattice thermal conductivity", "of": {"defect": "Mg on Ga's site", "site": "4a (0, 0, 0)", "charge": -1, "unpaired_electrons": 0, "guest's_distance_from_that_site_in_r²SCAN_Å": 0.0, "masses_amu": {"Mg": 24.3, "Ga": 69.7}, "1e20_per_cm3_as_percent_of_the_atoms": 0.2}, "series": ["Defects on Ga's site in GaP, at a charge of −1, as scatterers of heat", "Mg on Ga's site in GaP, at each charge, as a scatterer of heat", "Mg on Ga's site in different crystals, at a charge of −1, as a scatterer of heat"], "method": {"programs": "VASP 6.6.1 for the forces, phono3py 4.13 for three-phonon scattering and the Boltzmann equation, FourPhonon 1.3 for four-phonon scattering, and our own scripts for the sum over the three lowest branches, isotope scattering (by Tamura's formula), relaxations, force constants and T-matrix", "steps": ["The defect's spin and starting structure were taken from a separate search of ours in VASP, among several structures. By that search's energies in r²SCAN, set against HSE06's band edges, this is its stable charge for Fermi levels from 0.06 to 2.26 eV above the valence-band top, in a gap of 2.26 eV.", "It was relaxed in r²SCAN in supercells of 64 and 216 sites, and from r²SCAN's structure in HSE06 and in PBEsol in 64, each at that method's own lattice constants, in a uniform background charge. Since one k-point can distort a defect in the small supercell, r²SCAN relaxed it there with 4 symmetric ones, and the force that one alone then leaves was taken out of the other two methods' relaxations. Its distances and stretching constants are given for the large supercell in r²SCAN, and for the small one in the other two.", "In each of those, force constants were calculated for the guest and its first neighbours, and for any far-moved or spin-bearing atoms and their neighbours, by moves of ±0.02 Å, with symmetry used for equivalent atoms. In r²SCAN's small supercell that was done for the nearest 17 atoms, out to about the second neighbours, and every method takes the outer ones' part from there. HSE06 and PBEsol take the change from the small supercell to the large one from r²SCAN. Further out, to about 11 Å, the change in the force constants comes from the defect's strain and the pure crystal's third-order constants.", "Each phonon's rate of scattering is the T-matrix's, which holds to all orders for one defect in an endless crystal (after Mingo and others, 2010). It's averaged over the defect's orientations, multiplied by the concentration, and added to the phonon's other rates. A rate that is given for a frequency is a weighted mean over the phonons within about 12% of it, each scaled to it as the fourth power (or within about 20% and as the square, for the pure crystal's). So near a sharp resonance it can be far from the rate at that very frequency. Mass and bonds interfere, so their separate parts don't add up to the whole. A resonance here is a frequency at which one scattering channel's phase shift rises through an odd multiple of π/2, where that channel scatters as strongly as it can. It may be sharp or very broad, and is counted only if the shift goes on by at least 0.1π before it falls back. The shifts are found with the crystal's spectrum smoothed over about 0.2% of its highest frequency, so a resonance that needs a sharper feature of that spectrum, such as a flat band's edge, isn't counted. In 200 tests on coarser grids of frequencies and wavevectors, 96% gave the same result within 3%. In the others the lowest resonance moved by up to 60%, or was found on only one grid.", "The pure crystal was relaxed in each method, at 0 K and with no thermal expansion. HSE06's was relaxed in r²SCAN with the hybrid's change in the forces and stress added, as found in a supercell of 64 atoms.", "Its harmonic force constants come from moving each atom by ±0.02 Å, in r²SCAN in a supercell of 216 atoms. HSE06's and PBEsol's are those, plus the method's own difference from r²SCAN in 64 atoms. Each supercell has one k-point, away from Γ, and a cutoff of 420 eV. The host's Ga has its d shell in the PAW core. The dipoles' long-range part has VASP's Born charges in PBEsol, and the electronic permittivity in r²SCAN from our DFT code. It's multiplied by 1.02 in HSE06 and 0.89 in PBEsol, as fitted to their distant force constants.", "Its third- and fourth-order constants were fitted to the forces in small, randomly shaken supercells, in r²SCAN and in PBEsol. HSE06 has no fit of its own. It takes r²SCAN's, with the third order multiplied by 1.01, the ratio of the two methods' cubic forces in one shaken supercell.", "The conductivity is the lattice's alone, with three-phonon, four-phonon and natural isotope scattering, and is a mean over directions unless one is named. Relaxation times were summed over a mesh of 29,791 wavevectors, except in the three lowest branches, which our own script summed over 6,000 distinct ones that crowd towards Γ. There the three- and four-phonon rates are interpolated, with the three-phonon ones near Γ calculated on meshes two and four times as fine. For longer waves than were calculated, both are taken to fall as the square of the frequency. What the full solution of the Boltzmann equation adds to the relaxation times' result was taken from a mesh of 9,261 wavevectors, and the tunnelling between branches was added."], "known_error": "This method missed our pass mark against measurements at 300 K. For 11 impurities that give few free carriers, r²SCAN's added thermal resistivity is typically off by a factor of 1.6, either way, where the mark was 1.5. The worst three are off by 2.5 to 3, and the conductivity itself typically by 22%. Of 21 pairs of their samples that differ clearly, 15 are in the right order. A twelfth impurity gave no result. It's much worse for dopants that give free carriers. For five in Si, 3C-SiC and GaN, the measured added resistivity is typically four times r²SCAN's, and can be far more, probably because the carriers' own scattering is left out. So these values aren't those of a crystal with that many free carriers. The change in the force constants is cut off beyond the nearest atoms, in every method alike. Against r²SCAN's own forces for a frozen sound wave, on ten dopants, that put the bonds' part of the scattering off by about 10% in the middle of the acoustic band, and by a typical factor of 1.5 (2.7 at worst) at the lowest frequencies tested, either way. Against published calculations of 12 defects, r²SCAN's added resistivity is within 40% for nine. For three shallow dopants it's about two to four times smaller than theirs, which we haven't explained."}, "results": {"r²SCAN": {"mean_conductivity_at_300_K_without_free_carriers_W_per_m_K": {"pure": 103, "1e17 per cm³": 103, "1e18 per cm³": 102, "1e19 per cm³": 93.6, "1e20 per cm³": 59.4, "1e21 per cm³": 24.2}, "defects_per_cm3_that_lower_it_by": {"a tenth": 1.2e+19, "half": 1.5e+20}, "with_1e20_defects_per_cm3": {"fall_at_300_K_percent": 42, "added_thermal_resistivity_at_300_K_m_K_per_kW": 7.1, "conductivity_at_300_K_with_part_of_the_scattering_W_per_m_K": {"the change of mass alone": 76.4, "the change of the bonds alone": 58.8}, "other_conductivities_W_per_m_K": {"at 200 K": {"pure": 173, "with_defects": 85.3}, "at 400 K": {"pure": 71.1, "with_defects": 46.0}, "at 600 K": {"pure": 42.1, "with_defects": 31.4}, "with boundaries that limit free paths to 20 nm, at 300 K": {"pure": 8.03, "with_defects": 7.04}, "with boundaries that limit free paths to 100 nm, at 300 K": {"pure": 22.3, "with_defects": 16.6}, "with boundaries that limit free paths to 1000 nm, at 300 K": {"pure": 58.9, "with_defects": 35.7}}, "below_which_half_of_the_heat_is_carried_by_relaxation_times_at_300_K": {"frequency_THz": {"pure": 2.1}, "free_path_nm": {"pure": 770}}, "mean_scattering_rates_of_phonons_at_300_K_per_ns": {"0.5 THz": {"by_the_defects": 0.011, "by_their_mass_alone": 0.0038, "by_their_bonds_alone": 0.0077, "in_the_pure_crystal": 0.77}, "1 THz": {"by_the_defects": 0.18, "by_their_mass_alone": 0.064, "by_their_bonds_alone": 0.13, "in_the_pure_crystal": 5.0}, "1.5 THz": {"by_the_defects": 1.0, "by_their_mass_alone": 0.35, "by_their_bonds_alone": 0.91, "in_the_pure_crystal": 3.6}, "2 THz": {"by_the_defects": 4.6, "by_their_mass_alone": 1.3, "by_their_bonds_alone": 6.2, "in_the_pure_crystal": 3.9}, "3 THz": {"by_the_defects": 27, "by_their_mass_alone": 12, "by_their_bonds_alone": 52, "in_the_pure_crystal": 28}, "4 THz": {"by_the_defects": 26, "by_their_mass_alone": 51, "by_their_bonds_alone": 29, "in_the_pure_crystal": 160}}}, "lowest_resonance": "none up to 4.2 THz, below which over 90% of the pure crystal's heat is carried", "the_guest's_neighbours": [{"to": "4 P", "distance_Å": 2.46, "stretching_constant_eV_per_Å2": 5.6}], "Ga's_neighbours_in_the_pure_crystal": [{"to": "4 P", "distance_Å": 2.37, "stretching_constant_eV_per_Å2": 6.4}], "principal_stiffnesses_against_moving_that_atom_alone_eV_per_Å2": {"Mg": [8.5, 8.5, 8.5], "Ga in the pure crystal": [10.9, 10.9, 10.9]}}, "HSE06": {"mean_conductivity_at_300_K_without_free_carriers_W_per_m_K": {"pure": 113, "1e17 per cm³": 113, "1e18 per cm³": 112, "1e19 per cm³": 102, "1e20 per cm³": 62.9, "1e21 per cm³": 25.4}, "defects_per_cm3_that_lower_it_by": {"a tenth": 1e+19, "half": 1.4e+20}, "with_1e20_defects_per_cm3": {"fall_at_300_K_percent": 44, "added_thermal_resistivity_at_300_K_m_K_per_kW": 7.1, "conductivity_at_300_K_with_part_of_the_scattering_W_per_m_K": {"the change of mass alone": 82.3, "the change of the bonds alone": 61.8}, "other_conductivities_W_per_m_K": {"at 200 K": {"pure": 189, "with_defects": 90.0}, "at 400 K": {"pure": 78.3, "with_defects": 48.9}, "at 600 K": {"pure": 46.7, "with_defects": 33.8}, "with boundaries that limit free paths to 20 nm, at 300 K": {"pure": 8.41, "with_defects": 7.34}, "with boundaries that limit free paths to 100 nm, at 300 K": {"pure": 23.6, "with_defects": 17.4}, "with boundaries that limit free paths to 1000 nm, at 300 K": {"pure": 63.2, "with_defects": 37.3}}, "below_which_half_of_the_heat_is_carried_by_relaxation_times_at_300_K": {"frequency_THz": {"pure": 2.1}, "free_path_nm": {"pure": 840}}, "mean_scattering_rates_of_phonons_at_300_K_per_ns": {"0.5 THz": {"by_the_defects": 0.011, "by_their_mass_alone": 0.0037, "by_their_bonds_alone": 0.0079, "in_the_pure_crystal": 0.75}, "1 THz": {"by_the_defects": 0.19, "by_their_mass_alone": 0.062, "by_their_bonds_alone": 0.14, "in_the_pure_crystal": 4.4}, "1.5 THz": {"by_the_defects": 1.1, "by_their_mass_alone": 0.34, "by_their_bonds_alone": 0.93, "in_the_pure_crystal": 3.4}, "2 THz": {"by_the_defects": 4.6, "by_their_mass_alone": 1.3, "by_their_bonds_alone": 6.3, "in_the_pure_crystal": 3.5}, "3 THz": {"by_the_defects": 28, "by_their_mass_alone": 12, "by_their_bonds_alone": 56, "in_the_pure_crystal": 24}, "4 THz": {"by_the_defects": 24, "by_their_mass_alone": 51, "by_their_bonds_alone": 31, "in_the_pure_crystal": 120}}}, "lowest_resonance": "none up to 4.2 THz, below which over 90% of the pure crystal's heat is carried", "the_guest's_neighbours": [{"to": "4 P", "distance_Å": 2.46, "stretching_constant_eV_per_Å2": 5.8}], "Ga's_neighbours_in_the_pure_crystal": [{"to": "4 P", "distance_Å": 2.37, "stretching_constant_eV_per_Å2": 6.7}], "principal_stiffnesses_against_moving_that_atom_alone_eV_per_Å2": {"Mg": [8.4, 8.4, 8.4], "Ga in the pure crystal": [11.3, 11.3, 11.3]}}, "PBEsol": {"mean_conductivity_at_300_K_without_free_carriers_W_per_m_K": {"pure": 98.3, "1e17 per cm³": 98.2, "1e18 per cm³": 97.0, "1e19 per cm³": 87.7, "1e20 per cm³": 54.2, "1e21 per cm³": 23.0}, "defects_per_cm3_that_lower_it_by": {"a tenth": 9.1e+18, "half": 1.4e+20}, "with_1e20_defects_per_cm3": {"fall_at_300_K_percent": 45, "added_thermal_resistivity_at_300_K_m_K_per_kW": 8.3, "conductivity_at_300_K_with_part_of_the_scattering_W_per_m_K": {"the change of mass alone": 72.1, "the change of the bonds alone": 52.8}, "other_conductivities_W_per_m_K": {"at 200 K": {"pure": 168, "with_defects": 78.8}, "at 400 K": {"pure": 66.4, "with_defects": 41.6}, "at 600 K": {"pure": 38.3, "with_defects": 28.1}, "with boundaries that limit free paths to 20 nm, at 300 K": {"pure": 8.13, "with_defects": 7.04}, "with boundaries that limit free paths to 100 nm, at 300 K": {"pure": 22.0, "with_defects": 15.9}, "with boundaries that limit free paths to 1000 nm, at 300 K": {"pure": 56.3, "with_defects": 32.4}}, "below_which_half_of_the_heat_is_carried_by_relaxation_times_at_300_K": {"frequency_THz": {"pure": 2.0}, "free_path_nm": {"pure": 760}}, "mean_scattering_rates_of_phonons_at_300_K_per_ns": {"0.5 THz": {"by_the_defects": 0.016, "by_their_mass_alone": 0.0046, "by_their_bonds_alone": 0.012, "in_the_pure_crystal": 0.88}, "1 THz": {"by_the_defects": 0.27, "by_their_mass_alone": 0.078, "by_their_bonds_alone": 0.21, "in_the_pure_crystal": 3.4}, "1.5 THz": {"by_the_defects": 1.6, "by_their_mass_alone": 0.45, "by_their_bonds_alone": 1.7, "in_the_pure_crystal": 3.5}, "2 THz": {"by_the_defects": 9.1, "by_their_mass_alone": 1.8, "by_their_bonds_alone": 22, "in_the_pure_crystal": 5.6}, "3 THz": {"by_the_defects": 29, "by_their_mass_alone": 22, "by_their_bonds_alone": 41, "in_the_pure_crystal": 32}, "4 THz": {"by_the_defects": 21, "by_their_mass_alone": 55, "by_their_bonds_alone": 33, "in_the_pure_crystal": 110}}}, "lowest_resonance": "none up to 4 THz, below which over 90% of the pure crystal's heat is carried", "the_guest's_neighbours": [{"to": "4 P", "distance_Å": 2.46, "stretching_constant_eV_per_Å2": 5.6}], "Ga's_neighbours_in_the_pure_crystal": [{"to": "4 P", "distance_Å": 2.37, "stretching_constant_eV_per_Å2": 6.5}], "principal_stiffnesses_against_moving_that_atom_alone_eV_per_Å2": {"Mg": [8.1, 8.1, 8.1], "Ga in the pure crystal": [10.6, 10.6, 10.6]}}}, "agreement": "At 300 K, 1e20 of these defects per cm³ lower the mean conductivity by 42% in r²SCAN, 44% in HSE06 and 45% in PBEsol. So the methods agree closely on the added resistivity, whose largest value is 1.17 times the smallest. Beside that of the Ga that it replaces, the guest's mean stiffness is 23% lower in r²SCAN, 25% lower in HSE06 and 24% lower in PBEsol. In every method the change of the bonds alone scatters more than that of mass. None of them has a resonance in the range that was searched.", "structure": {"host": {"cell_in_Å": {"r²SCAN": {"a": 5.467}, "HSE06": {"a": 5.463}, "PBEsol": {"a": 5.474}}, "sites_in_r²SCAN": [["Ga", "4a", 0.0, 0.0, 0.0], ["P", "4c", 0.25, 0.25, 0.25]], "starting_structure": "a measured one from the Crystallography Open Database"}, "the_guest's_place_in_r²SCAN_as_fractions_of_the_cell": [0.0, 0.0, 0.0], "nearby_atoms_in_r²SCAN_in_Å_from_the_guest_with_x_along_a_and_y_in_the_plane_of_a_and_b": [["Mg", 0.0, 0.0, 0.0], ["P", 1.42, 1.42, 1.42], ["P", -1.42, -1.42, 1.42], ["P", -1.42, 1.42, -1.42], ["P", 1.42, -1.42, -1.42], ["Ga", 2.74, 2.74, 0.03], ["Ga", -2.74, -2.74, 0.03], ["Ga", -2.74, 0.03, -2.74], ["Ga", -0.03, 2.74, -2.74], ["Ga", 2.74, 0.03, 2.74], ["Ga", -0.03, -2.74, 2.74], ["Ga", 2.74, -2.74, -0.03], ["Ga", 0.03, -2.74, -2.74], ["Ga", 2.74, -0.03, -2.74], ["Ga", -2.74, 2.74, -0.03], ["Ga", -2.74, -0.03, 2.74], ["Ga", 0.03, 2.74, 2.74]]}, "notes": {"on all the methods": ["These values are for this defect alone, spread at random, with no clusters or precipitates. The higher concentrations may be far more than the crystal can dissolve.", "A charged defect comes with free carriers or with other defects that balance its charge, and their own scattering is left out, as is any heat that carriers conduct. For a shallow dopant, the free carriers can scatter more than the dopant does.", "The charge's pull on the ions is included only within the supercell. In 16 tests in r²SCAN, carrying it on to 11 Å by Coulomb's law typically raised the added resistivity by about 10% (from −4 to +21%), so it's probably a little low here, unless other charges screen that pull. The rates at the lowest frequencies typically rose by half, and at most nearly threefold, while some others fell. In 56 more tests it moved the lowest resonance by over 10% in about a tenth, and at most by a factor of two.", "Spin–orbit coupling is left out.", "In r²SCAN, the added resistivity at 1e20 per cm³ changes by under 0.1% without the finest mesh of wavevectors, by relaxation times, and by 15% if the second neighbours' own force constants come from the strain alone.", "The pure crystal's own force constants and scattering rates were calculated once beforehand, in 113 core-hours, which the runs below leave out.", "VASP prints its BRMIX warning once in a charged cell's first, rough run, since that starts from neutral atoms' density. That one is harmless."]}, "run_times": ["r²SCAN relaxation in VASP, 2 runs (64 to 216 atoms): 340 to 558 s each on 32 vCPUs (Intel Xeon).", "r²SCAN relaxation in VASP (64 atoms): 85 s on 16 vCPUs (AMD EPYC).", "r²SCAN force constants in VASP (64 atoms): 700 s on 16 vCPUs (AMD EPYC).", "the change in the force constants, and the supercell's stability, 4 runs: 1 to 2 s each on 4 vCPUs (AMD EPYC, Intel Xeon).", "r²SCAN force constants in VASP, 2 runs (216 atoms): 1,205 to 1,632 s each on 32 vCPUs (Intel Xeon).", "the T-matrix, and the Boltzmann equation in phono3py, 3 runs: 331 to 497 s each on 16 vCPUs (AMD EPYC).", "the scattering's phase shifts, for any resonances, 3 runs: 96 to 128 s each on 16 vCPUs (AMD EPYC).", "HSE06 relaxation in VASP (64 atoms): 327 s on 16 vCPUs (Intel Xeon).", "HSE06 force constants in VASP (64 atoms): 1,357 s on 16 vCPUs (Intel Xeon).", "PBEsol relaxation in VASP (64 atoms): 50 s on 16 vCPUs (Intel Xeon).", "PBEsol force constants in VASP (64 atoms): 123 s on 16 vCPUs (AMD EPYC)."]}